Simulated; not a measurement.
{"formula": "Cu3P4S3Br3", "space_group": "Pnma", "property": "point defect", "of": {"defect": "Se on Br's site", "site": ["Br", "8d", 0.1959, 0.0488, 0.836]}, "method": {"name": "r²SCAN supercell at one k-point, searched from several starting structures in PBEsol, corrected for its size, and set against HSE06's band edges", "program": "VASP 6.6.1, with our DFT code for the band edges and the permittivity, and pydefect 0.10.1 for the correction", "known_error": "Twenty-four acceptors' levels were 0.26 eV from measured ones on average, and mostly too deep; formation energies were 0.5 eV off for Schottky and Frenkel pairs, nearly all in halides, and a like calculation of neutral oxygen vacancies was 0.8 eV off."}, "notes": ["The remaining notes are on the crystal's structure and ground state.", "r²SCAN binds monovalent Cu in halides too weakly against divalent Cu and the metal, by 0.3 to 0.5 eV for each Cu atom in our tests against measurement. So it makes the real CuCl, CuBr and CuI unstable, and halides with less Cu too stable.", "r²SCAN puts Cu's and Ag's filled d levels too high, so such a compound's gap is typically 0.6 to 1.1 eV too narrow, and can close."], "caution": "Some of these results are doubtful; see the notes after them.", "values": {"host_band_gap_eV": 2.71, "stable_charges": [0, -1], "further_charges_may_be_stable": true, "transition_levels": [{"charges": "0/-1", "above_valence_band_eV": 1.31, "below_conduction_band_eV": 1.4}], "formation_energy_with_fermi_level_at_valence_band_top_eV": {"0": 0.85, "-1": 2.16}, "formation_energy_with_fermi_level_in_mid_gap_eV": 0.81, "growth_for_these_energies": {"chemical_potentials_from_elements_at_0_K_eV": {"Se": -0.27, "Br": -0.54}, "in_equilibrium_with": ["the phases into which the crystal would decompose, in its place", "solid Cu₃Br₄ from OQMD", "solid Cu₂P₇ from the Materials Project", "solid Cu₃PS₄ from the Materials Project", "solid Cu₇P₁₂S₉Br₇ from OQMD", "solid Cu₂P₈Se₃Br₂ from the Materials Project"]}, "unpaired_electrons": {"0": 1, "-1": 0}, "capture_of_a_carrier": {"charge_before": 0, "captures": "electron", "zero_phonon_line_eV": 1.4, "relaxation_energy_eV": 0.21, "mean_phonon_energy_meV": 27, "huang_rhys_factor": 7.8, "classical_barrier_to_nonradiative_capture_eV": 1.67, "emission_peak_if_radiative_eV": 1.19, "emission_width_at_300_K_eV": 0.26}}, "structure": {"cell": {"a": 18.899, "b": 9.852, "c": 6.611}, "sites": [["Cu", "4c", 0.1335, 0.25, -0.0224], ["Cu", "8d", 0.1843, 0.0172, 0.4688], ["P", "4c", 0.0232, 0.25, 0.8982], ["P", "4c", 0.3508, 0.25, 0.5622], ["P", "8d", 0.1147, 0.6345, 0.3373], ["S", "4c", 0.4415, 0.25, 0.3818], ["S", "8d", 0.0086, 0.5856, 0.2837], ["Br", "4c", 0.1566, 0.25, 0.3414], ["Br", "8d", 0.1959, 0.0488, 0.836]], "relaxed_in": "r²SCAN", "starting_structure": "a calculated one from the Materials Project"}, "ground_state": {"method": "r²SCAN", "program": "our DFT code", "energy_above_hull_meV_per_atom": 14, "magnetic_order": "none"}, "notes_on_the_results": {"notes": ["Charges from +1 to −1 were calculated, in a supercell of 104 atoms whose images lie 11.9 Å apart. There, at one mean-value k-point, away from Γ, VASP relaxed ten defect structures with PBEsol, and then, with r²SCAN, the best at each charge that the defect held. A relaxation stops, often at its first step in the second functional, once it is predicted to gain under 4 meV more in the first or 8 meV in the second, and that gain is counted. One that runs out of steps may have up to 50 meV left. The size correction (after Kumagai and Oba) uses a static permittivity of 5.8 to 7.4 by axis. Of two sites it is on the one that is lowest at a charge of −1, by 0.15 eV in PBEsol. Its other charges were started only there, and on another site its levels may differ.", "Aligned by the mean electrostatic potential, HSE06's valence-band top lies 0.71 eV below r²SCAN's, and its conduction-band bottom 0.27 eV above r²SCAN's, whose gap is 1.73 eV with the supercell's settings. Unless it is said below, a deep level stays put while those edges move, so its depth changes by that edge's shift.", "It isn't clear whether one of its orbitals shifts with a band edge from r²SCAN to HSE06, which leaves its donor level (between 2.34 and 2.71 eV below the conduction-band bottom) unsettled.", "At a charge of −1, it has 3 Cu at 2.34 Å, where Br had 3 Cu at 2.46 to 2.51 Å, and lies 0.3 Å off the site. At a charge of 0, with one unpaired electron and 51% of the atoms' spin on one Se and one Cu, it has 3 Cu at 2.30 Å, where Br had 3 Cu at 2.46 to 2.51 Å. At a charge of +1, it has 3 Cu at 2.28 to 2.33 Å, where Br had 3 Cu at 2.46 to 2.51 Å.", "By these energies the crystal can't form from Br₂ at 1000 K and 1 bar (−1.08 eV for Br), so, of the growths that its competing phases allow, the one that needs the least of that gas is taken, whether or not it is the best. These energies put the crystal 14 meV per atom above its competing phases of other formulas, which is within the functional's error, so it is taken as level with them, which narrows the chemical potentials' range or fixes them.", "At a charge of 0 the defect can capture an electron from the conduction-band bottom, which frees 1.40 eV. The atoms then move, by 3.6 amu^½ Å in mass-weighted distance, and give 0.21 eV to phonons, so the emission peaks at 1.19 eV. Of that relaxation, 0.05 eV is the correction for the cell's size, mostly for the ions' polarisation beyond it. The motion and its forces are only those within the cell. By the forces that set off that motion, the phonons' mean energy is 27 meV, and so the Huang–Rhys factor is 7.8. That makes the band 0.18 eV wide at half its height in the cold, and 0.26 eV at 300 K. The two states' parabolas cross 1.7 eV up, which is the classical barrier to capture without light. Any error in HSE06's gap passes into these energies. Stiff modes rule the phonons' mean energy, so the Huang–Rhys factor is a lower bound. The electron is taken from its band's edge, though by this method it first traps itself in this crystal, by 0.34 eV, which would lower the zero-phonon line by as much. In our tests in GaN, this method's emission peaks were 0.15 to 0.9 eV too low.", "The energy at a charge of +1 turns on whether one of its orbitals shifts with a band edge from r²SCAN to HSE06, so neither that nor its levels are settled. Whether a charge more positive than 0 is stable isn't known, since that turns on an energy that this method can't give.", "These numbers aren't settled, and are only for information. With the Fermi level at the valence-band top, the formation energy came out at 0.49 eV at a charge of +1. Counted from the valence-band top, the runs put the level (+1/0) at 0.37 eV.", "With the Fermi level less than 0.55 eV below the conduction-band bottom its energy is below zero, so it would form until it had pushed the Fermi level back.", "Only the nearest neighbours are listed, so longer bonds may be left out. HSE06 often makes so wide a gap too narrow, by a few tenths of an eV or, in the widest, by over 2 eV, so levels may lie further from one edge or both than is given, and one just inside the true gap may be missed. The edges' error also passes into the formation energies of charged states, and of those with a shallow or localised carrier."]}, "run_times": {"this_property": ["Our DFT code, r²SCAN single point (52 atoms, 8 k-points): 27 s on 4 vCPUs (AMD EPYC).", "Our DFT code, HSE06 single point with band energies (52 atoms, 4 k-points, bands at 1 k-point): 3.5 min on 32 vCPUs (AMD EPYC).", "Our DFT code, r²SCAN single point with band energies (52 atoms, 30 k-points, bands at 4 k-points): 26 s on 16 vCPUs (AMD EPYC).", "Our DFT code, r²SCAN DFPT Γ-point phonons, permittivity and Born charges with their ground state (52 atoms, 12 k-points, further k-points of its own for the field's response): 5.8 min on 16 vCPUs (AMD EPYC).", "pydefect, finite-size charge corrections, 11 runs: 2 to 3 s each on 4 vCPUs, summing to 25 s.", "Its runs, timed or not, include those on the perfect crystal, and any on an element, but not those behind its hull of competing phases."]}}